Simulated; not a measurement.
{"material": "Fm-3m TiN(100) on I4₁/amd Sn(101)", "family": "joints between two conductors", "design": {"substrate": "Sn", "film": "TiN", "fit": 1}, "method": "One abrupt interface between two stoichiometric slabs in vacuum, at 0 K, with the film strained to the substrate. Each crystal was relaxed beforehand in r²SCAN+rVV10 in VASP. The learned potential PET-MAD ranked its faces and endings, and with D3 chose the arrangement, and but for a ferromagnet set the film's thinning and inner displacements and each slab's far face, which DFT holds as they are. r²SCAN+rVV10 in our DFT code (PAW, 480 eV, dipole correction) relaxed up to 6 Å on each side of the interface, and the same atoms of each slab alone, for up to three pairs of endings. The values are those of the pair with the highest work of separation less what its two cuts cost in the potential.", "check_against_measurements": {"summary": "The works were compared with published values for 30 pairs. The 6 pairs of solid elements, whose values rest on estimated surface energies, were 0.27 J/m² off (root mean square), but the 24 of a metal on a carbide, nitride or boride, mostly measured as liquid drops and then raised by 28% (the median by which the solid metals' calculated surface energies exceed their liquids' measured surface tensions), were 1.3 J/m² too high on average, and their differences hardly beat predicting none (1.15 against 1.26 J/m²). The work functions of 41 faces, nearly all of elements, were 0.31 eV off, and 0.11 eV too low on average. Works between other compounds, and the distance, are unchecked. About a fifth of the library was added after this comparison: most of its magnets, ordered alloys and semimetals, every crystal of over 24 atoms, and those with Pr, Nd or a noble gas.", "properties": {"work of separation": {"bar": "missed, with an error in a change of 1.18 J/m², against a bar of 0.45 and 1.44 for predicting no change", "least_change_taken_as_resolved": "1.45 J/m²"}, "contact potential": {"bar": "missed, with an error in a change of 0.41 eV, against a bar of 0.30 and 0.82 for predicting no change", "least_change_taken_as_resolved": "0.45 eV"}}}, "warnings": ["Nothing tests whether the two crystals would react, or whether this interface could be grown. Other faces, endings or oxygen contents can give very different values."], "substrate": {"formula": "Sn", "space_group": "I4_1/amd", "lattice_lengths_A": [5.836, 5.836, 3.185], "face": "(101)", "cells_in_the_ending": 1, "outer_planes_before_relaxing": "Sn, Sn at 0.7 Å, Sn at 2.8 Å", "bare_work_function_eV": 4.19}, "film": {"formula": "TiN", "space_group": "Fm-3m", "lattice_lengths_A": [4.233, 4.233, 4.233], "face": "(100)", "cells_in_the_ending": 1, "outer_planes_before_relaxing": "TiN, TiN at 2.1 Å", "bare_work_function_eV": 2.83}, "fit": "9 cells of TiN(100) on 4 of Sn(101), with [011] along [1-1-1], in 77.6 Å² and 148 atoms; the film is strained by +0.0% and −3.7% in the plane and +0.9% along its normal", "values": {"work_of_separation_J_per_m2": 0.98, "shortest_distance_across_A": 2.54, "contact_potential_eV": -1.36}, "standard_errors": {}, "definitions": {"work_of_separation_J_per_m2": "The energy to part the interface into two relaxed slabs, with the film still strained.", "shortest_distance_across_A": "The shortest distance between an atom of the substrate and one of the film.", "contact_potential_eV": "The film's work function less the substrate's, on the bare faces that join."}, "search": ["the learned potential PET-MAD, with D3's dispersion, relaxed 32 placings, and has a work of separation of 0.89 J/m² for this one", "Sn ends, before relaxing and in one cell of its face, in Sn, Sn at 0.7 Å, Sn at 2.8 Å", "TiN ends, before relaxing and in one cell of its face, in TiN, TiN at 2.1 Å"], "other_endings": [], "bonding": "shortest distance across 2.54 Å (N–Sn, the film's atom first); contacts within 1.17 times their covalent radii and 0.7 Å of both atoms' shortest: Ti–Sn 9.0 per nm² at 3.01–3.35 Å", "structure": {"cell_A": [[-8.847, 0.0, 0.0], [3.277, -8.773, 0.0], [0.0, 0.0, 38.4]], "symbols": "Sn Sn Sn Sn Sn Sn Sn Sn Sn Sn Sn Sn Sn Sn Sn Sn Sn Sn Sn Sn Sn Sn Sn Sn Sn Sn Sn Sn Sn Sn Sn Sn Sn Sn Sn Sn Sn Sn Sn Sn Ti N Ti N Ti N Ti N Ti N Ti N Ti N Ti N Ti N Ti N Ti N Ti N Ti N Ti N Ti N Ti N Ti N Ti N Ti N Ti N Ti N Ti N Ti N Ti N Ti N Ti N Ti N Ti N Ti N Ti N Ti N Ti N Ti N Ti N Ti N Ti N Ti N Ti N Ti N Ti N Ti N Ti N Ti N Ti N Ti N Ti N Ti N Ti N Ti N Ti N Ti N Ti N Ti N Ti N", "substrate_atoms": 40, "positions_from_the_learned_potential_A": [[-0.46, -0.41, 6.7], [-3.28, -2.88, 7.3], [-1.58, -1.39, 9.36], [-4.36, -3.82, 10.03], [-2.7, -2.37, 12.16], [-0.49, -0.43, 12.86], [-3.83, -3.37, 15.04], [-1.59, -1.34, 15.64], [-5.43, -4.83, 18.0], [-3.21, -2.76, 18.03], [-5.46, -4.8, 6.7], [0.57, -7.27, 7.3], [-6.58, -5.77, 9.36], [-0.51, -8.21, 10.03], [1.15, -6.76, 12.16], [-5.49, -4.82, 12.86], [-0.05, -7.77, 15.05], [-6.61, -5.82, 15.48], [-4.36, -0.02, 17.74], [0.98, -6.72, 18.45], [-4.89, -0.41, 6.7], [-7.7, -2.88, 7.3], [-6.0, -1.39, 9.36], [0.07, -3.82, 10.03], [-7.13, -2.37, 12.16], [-4.92, -0.43, 12.86], [0.47, -3.45, 15.07], [-6.12, -1.51, 15.55], [-0.67, -4.26, 17.86], [-7.15, -2.42, 18.14], [-1.04, -4.8, 6.7], [-3.85, -7.27, 7.3], [-2.15, -5.77, 9.36], [-4.93, -8.21, 10.03], [-3.28, -6.76, 12.16], [-1.06, -4.82, 12.86], [-4.43, -7.8, 15.04], [-2.15, -5.76, 15.68], [-0.25, -0.2, 18.0], [-3.52, -7.11, 18.01], [-2.1, -3.79, 31.5], [-3.63, -2.33, 31.7], [-3.64, -2.33, 29.48], [-2.11, -3.79, 29.5], [-2.1, -3.79, 27.39], [-3.63, -2.33, 27.35], [-3.64, -2.33, 25.21], [-2.11, -3.79, 25.27], [-2.11, -3.79, 23.14], [-3.63, -2.33, 23.1], [-3.63, -2.33, 21.05], [-2.11, -3.79, 20.99], [-2.0, -6.71, 31.5], [-3.52, -5.25, 31.7], [-3.53, -5.25, 29.48], [-2.0, -6.71, 29.5], [-2.0, -6.71, 27.39], [-3.52, -5.25, 27.35], [-3.53, -5.25, 25.21], [-2.0, -6.71, 25.26], [-1.99, -6.71, 23.13], [-3.53, -5.26, 23.09], [-3.53, -5.26, 21.06], [-1.99, -6.71, 20.97], [-5.16, -0.87, 31.5], [-3.42, -8.18, 31.7], [-3.42, -8.18, 29.48], [-5.16, -0.87, 29.5], [-5.16, -0.86, 27.39], [-3.41, -8.18, 27.35], [-3.42, -8.18, 25.21], [-5.16, -0.87, 25.26], [-5.17, -0.86, 23.13], [-3.42, -8.17, 23.09], [-3.42, -8.17, 21.04], [-5.17, -0.87, 20.96], [0.84, -3.79, 31.5], [-0.69, -2.33, 31.7], [-0.69, -2.33, 29.48], [0.84, -3.79, 29.5], [0.84, -3.79, 27.39], [-0.68, -2.33, 27.35], [-0.69, -2.33, 25.21], [0.84, -3.79, 25.27], [0.85, -3.79, 23.13], [-0.69, -2.33, 23.08], [-0.69, -2.33, 21.05], [0.85, -3.79, 20.99], [0.95, -6.71, 31.5], [-0.58, -5.25, 31.7], [-0.58, -5.25, 29.48], [0.95, -6.71, 29.5], [0.95, -6.71, 27.39], [-0.57, -5.25, 27.35], [-0.58, -5.25, 25.21], [0.95, -6.72, 25.25], [0.95, -6.71, 23.12], [-0.57, -5.25, 23.09], [-0.59, -5.23, 21.04], [0.95, -6.71, 20.93], [-2.21, -0.87, 31.5], [-0.47, -8.18, 31.7], [-0.47, -8.18, 29.48], [-2.21, -0.87, 29.5], [-2.21, -0.86, 27.39], [-0.47, -8.18, 27.35], [-0.47, -8.18, 25.2], [-2.22, -0.87, 25.26], [-2.22, -0.86, 23.12], [-0.47, -8.18, 23.08], [-0.49, -8.19, 21.04], [-2.22, -0.87, 20.98], [-5.05, -3.79, 31.5], [-6.58, -2.33, 31.7], [-6.59, -2.33, 29.48], [-5.05, -3.79, 29.5], [-5.05, -3.79, 27.39], [-6.58, -2.33, 27.35], [-6.58, -2.33, 25.22], [-5.05, -3.79, 25.27], [-5.06, -3.79, 23.14], [-6.59, -2.33, 23.11], [-6.58, -2.32, 21.05], [-5.05, -3.78, 21.0], [-4.94, -6.71, 31.5], [-6.47, -5.25, 31.7], [-6.48, -5.25, 29.48], [-4.95, -6.71, 29.5], [-4.94, -6.71, 27.39], [-6.47, -5.25, 27.35], [-6.48, -5.25, 25.21], [-4.95, -6.72, 25.27], [-4.96, -6.72, 23.13], [-6.47, -5.26, 23.09], [-6.46, -5.24, 21.02], [-4.95, -6.72, 21.0], [-8.11, -0.87, 31.5], [2.48, -8.18, 31.7], [2.48, -8.18, 29.48], [-8.11, -0.87, 29.5], [-8.11, -0.86, 27.39], [2.48, -8.18, 27.35], [2.48, -8.18, 25.21], [-8.11, -0.87, 25.27], [-8.11, -0.86, 23.14], [2.48, -8.18, 23.09], [2.49, -8.2, 21.02], [-8.11, -0.86, 21.0]], "relaxed_positions_A": [[-0.46, -0.41, 6.7], [-3.28, -2.88, 7.3], [-1.58, -1.39, 9.36], [-4.36, -3.82, 10.03], [-2.7, -2.37, 12.16], [-0.49, -0.43, 12.86], [-3.84, -3.35, 14.97], [-1.57, -1.31, 15.63], [-5.36, -4.75, 18.01], [-3.19, -2.68, 17.92], [-5.46, -4.8, 6.7], [0.57, -7.27, 7.3], [-6.58, -5.77, 9.36], [-0.51, -8.21, 10.03], [1.15, -6.76, 12.16], [-5.49, -4.82, 12.86], [-0.03, -7.74, 15.05], [-6.58, -5.8, 15.51], [-4.37, 0.03, 17.74], [1.02, -6.73, 18.36], [-4.89, -0.41, 6.7], [-7.7, -2.88, 7.3], [-6.0, -1.39, 9.36], [0.07, -3.82, 10.03], [-7.13, -2.37, 12.16], [-4.92, -0.43, 12.86], [0.51, -3.41, 15.08], [-6.06, -1.44, 15.6], [-0.75, -4.33, 17.92], [-7.31, -2.49, 18.07], [-1.04, -4.8, 6.7], [-3.85, -7.27, 7.3], [-2.15, -5.77, 9.36], [-4.93, -8.21, 10.03], [-3.28, -6.76, 12.16], [-1.06, -4.82, 12.86], [-4.4, -7.78, 14.97], [-2.12, -5.71, 15.66], [-0.23, -0.18, 17.98], [-3.53, -7.11, 17.96], [-2.11, -3.8, 31.46], [-3.64, -2.34, 31.67], [-3.64, -2.34, 29.44], [-2.11, -3.8, 29.46], [-2.11, -3.8, 27.35], [-3.64, -2.34, 27.32], [-3.64, -2.34, 25.17], [-2.11, -3.8, 25.22], [-2.11, -3.8, 23.08], [-3.64, -2.34, 23.05], [-3.63, -2.35, 20.99], [-2.12, -3.8, 20.95], [-2.0, -6.72, 31.46], [-3.53, -5.26, 31.67], [-3.53, -5.26, 29.44], [-2.0, -6.72, 29.46], [-2.0, -6.72, 27.35], [-3.53, -5.26, 27.32], [-3.53, -5.26, 25.16], [-2.0, -6.72, 25.22], [-1.99, -6.72, 23.08], [-3.53, -5.26, 23.04], [-3.53, -5.28, 21.0], [-1.99, -6.72, 20.94], [-5.17, -0.88, 31.46], [-3.42, -8.18, 31.67], [-3.42, -8.19, 29.44], [-5.17, -0.87, 29.46], [-5.17, -0.87, 27.35], [-3.42, -8.18, 27.32], [-3.42, -8.18, 25.17], [-5.17, -0.87, 25.23], [-5.17, -0.88, 23.09], [-3.42, -8.18, 23.04], [-3.42, -8.18, 20.99], [-5.17, -0.88, 20.93], [0.84, -3.8, 31.46], [-0.69, -2.34, 31.67], [-0.69, -2.34, 29.44], [0.84, -3.8, 29.46], [0.84, -3.8, 27.35], [-0.69, -2.34, 27.32], [-0.69, -2.34, 25.16], [0.84, -3.8, 25.22], [0.85, -3.81, 23.08], [-0.69, -2.34, 23.04], [-0.69, -2.33, 21.0], [0.85, -3.81, 20.96], [0.95, -6.72, 31.46], [-0.58, -5.26, 31.67], [-0.58, -5.26, 29.44], [0.95, -6.72, 29.46], [0.95, -6.72, 27.35], [-0.58, -5.26, 27.32], [-0.58, -5.26, 25.17], [0.95, -6.72, 25.21], [0.95, -6.72, 23.06], [-0.58, -5.26, 23.04], [-0.6, -5.23, 20.97], [0.94, -6.73, 20.91], [-2.22, -0.88, 31.46], [-0.47, -8.18, 31.67], [-0.47, -8.19, 29.44], [-2.22, -0.87, 29.46], [-2.22, -0.87, 27.35], [-0.47, -8.18, 27.32], [-0.47, -8.18, 25.16], [-2.22, -0.87, 25.22], [-2.22, -0.86, 23.08], [-0.47, -8.18, 23.04], [-0.49, -8.2, 20.99], [-2.22, -0.88, 20.94], [-5.06, -3.8, 31.46], [-6.59, -2.34, 31.67], [-6.59, -2.34, 29.44], [-5.06, -3.8, 29.46], [-5.06, -3.8, 27.35], [-6.59, -2.34, 27.32], [-6.59, -2.33, 25.17], [-5.06, -3.8, 25.23], [-5.07, -3.8, 23.09], [-6.59, -2.34, 23.05], [-6.59, -2.32, 20.99], [-5.06, -3.79, 20.96], [-4.95, -6.72, 31.46], [-6.48, -5.26, 31.67], [-6.48, -5.26, 29.44], [-4.95, -6.72, 29.46], [-4.95, -6.72, 27.35], [-6.48, -5.26, 27.32], [-6.48, -5.26, 25.17], [-4.95, -6.72, 25.22], [-4.96, -6.73, 23.08], [-6.48, -5.26, 23.04], [-6.45, -5.26, 20.97], [-4.96, -6.73, 20.97], [-8.12, -0.88, 31.46], [2.48, -8.18, 31.67], [2.48, -8.19, 29.44], [-8.12, -0.87, 29.46], [-8.12, -0.87, 27.35], [2.48, -8.18, 27.32], [2.48, -8.18, 25.17], [-8.12, -0.87, 25.23], [-8.12, -0.87, 23.08], [2.48, -8.19, 23.05], [2.5, -8.22, 20.96], [-8.11, -0.88, 20.97]], "largest_force_eV_per_A": 0.035}, "run_times": ["structure search with the learned potential PET-MAD and D3 (148 atoms): 180 s on 16 vCPUs (AMD EPYC).", "r²SCAN+rVV10 relaxation of a slab in our DFT code, 3 runs (40 to 148 atoms): 72 to 226 s each on 16 vCPUs (Intel Xeon).", "r²SCAN+rVV10 single point of a slab in our DFT code, 3 runs (40 to 148 atoms): 41 to 202 s each on 16 vCPUs (AMD EPYC)."]}